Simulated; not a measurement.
{"formula": "TiNbAu6", "space_group": "C2/m", "property": "Mössbauer parameters", "of": {"nucleus": "197Au"}, "method": {"name": "r²SCAN", "program": "dft", "known_error": "Those of linear gold(I) were 11 to 38% too small, and those of square-planar gold(III) up to 1.9 mm/s off, most of all where the measured one is near zero. These runs use the DFT code's usual PAW data, as the ground state did."}, "notes": ["The hyperfine field rests on the calculated magnetic order, leaves out its orbital and dipolar parts, which can be as large, and isn't given as a value. It has hardly been tested at this nucleus, and may be several times off.", "Spin–orbit coupling is left out, which can move the gradients at and beside Au. In our tests it moved some heavy elements' by next to nothing, and Bi's in Bi₂Se₃ by over half.", "The gradients are those of the magnetic state, whose order, uneven filling of the orbitals or slight distortion can give a site a gradient or an asymmetry that the structure's symmetry forbids.", "The line was fitted to shifts from −1.47 to +2.45 mm/s, so one outside that range may be further off."], "caution": "The crystal's structure or ground state is in some doubt; see the notes after the results.", "structure": {"cell": {"a": 8.652, "b": 4.285, "c": 8.647, "beta": 120.72}, "sites": [["Ti", "2a", 0, 0, 0], ["Nb", "2d", 0, 0.5, 0.5], ["Au", "4i", 0.1239, 0, 0.372], ["Au", "4i", 0.2492, 0, 0.7489], ["Au", "4i", 0.3742, 0, 0.1226]], "relaxed_in": "r²SCAN", "starting_structure": "a calculated one from the Alexandria database"}, "values": {"sites": {"Au1": {"isomer_shift_mm_per_s": null, "quadrupole_splitting_mm_per_s": -0.56, "Vzz_1e21_V_per_m2": -5.1, "asymmetry": 0.43, "Vzz_axis": "at 57° to its shortest bond (to Ti)", "contact_hyperfine_field_T": null}, "Au2": {"isomer_shift_mm_per_s": null, "quadrupole_splitting_mm_per_s": 0.79, "Vzz_1e21_V_per_m2": 7.44, "asymmetry": 0.1, "Vzz_axis": "at 48° to its shortest bond (to Au)", "contact_hyperfine_field_T": null}, "Au3": {"isomer_shift_mm_per_s": null, "quadrupole_splitting_mm_per_s": -0.38, "Vzz_1e21_V_per_m2": -3.53, "asymmetry": 0.14, "Vzz_axis": "at 36° to its shortest bond (to Au)", "contact_hyperfine_field_T": null}}}, "ground_state": {"method": "r²SCAN", "program": "dft", "energy_above_hull_meV_per_atom": 83, "magnetic_order": "antiferromagnetic", "kind_of_order_is_decided_in_this_method": false}, "notes_on_the_results": {"notes": ["The parameters are for atoms at rest. Velocities are for the γ ray of 77.3 keV. The splitting has the sign of eQVzz, for the ground level's tabulated quadrupole moment Q of +547 mb (Stone, IAEA, INDC(NDS)-0833, 2021). A site's number counts its element's sites in the structure's order.", "At Au1 the isomer shift comes out as +3.15 mm/s.", "At Au1 the calculation gives a contact hyperfine field of size 1.9 T.", "At Au2 the isomer shift comes out as +1.02 mm/s.", "At Au2 the calculation gives a contact hyperfine field of size 7.2 T.", "At Au3 the isomer shift comes out as +2.92 mm/s.", "At Au3 the calculation gives a contact hyperfine field of size 1.3 T.", "By Löwdin's projections in the DFT code, Au1's d orbitals hold 9.60 electrons, and dxy + dx²−y² − (dxz + dyz)/2 − dz² is +0.04, with z along the axis of Vzz; Au2's d orbitals hold 9.67 electrons, and dxy + dx²−y² − (dxz + dyz)/2 − dz² is −0.03, with z along the axis of Vzz; Au3's d orbitals hold 9.63 electrons, and dxy + dx²−y² − (dxz + dyz)/2 − dz² is +0.03, with z along the axis of Vzz. These counts move charge from anions to cations, so they compare only between sites with like neighbours, and to about 0.03 electron. A positive imbalance makes Vzz more positive, but uneven p orbitals, which aren't counted, often outweigh it.", "The isomer shift is against a source in Pt, from the density at the nucleus by a straight line that is fitted to the measured shifts of 12 sites. It misses those by nearly a fifth of their range, so the shift isn't given as a value.", "The remaining notes are on the crystal's structure and ground state.", "Only some starts reach its moments, and DFT often gives such a metal moments that the real one lacks, so this one's may not be real."]}, "run_times": {"this_property": ["r²SCAN single point with electric field gradients (16 atoms, 792 k-points, spin-polarised): 3.8 min on 16 vCPUs (Intel Xeon).", "r²SCAN single point with electric field gradients on a coarser k-mesh as a check (16 atoms, 336 k-points, spin-polarised): 2.7 min on 16 vCPUs (Intel Xeon).", "r²SCAN single point (16 atoms, 360 k-points, spin-polarised): 2.3 min on 16 vCPUs (Intel Xeon).", "Together these used 2.3 vCPU-hours."]}}